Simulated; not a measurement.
{"formula": "CuCd2(PO4)2", "space_group": "P-1", "property": "Bader charges", "method": {"name": "r²SCAN+U (U = 3 eV on Cu), with Bader's analysis of the density", "program": "our DFT code", "known_error": "In our tests on over 100 crystals, our DFT code's and VASP's mean charges of an element differed by 0.01 e in the median, and by about 0.3 e at most, in perchlorates, where our DFT code's match a calculation with all the electrons."}, "notes": ["A Bader charge is not an oxidation state: in a salt it's usually smaller, and in an alloy it also counts how the atoms share the space.", "Our own script averages the atoms' charges, and gives any maximum of the density on a bond between two like atoms of a non-metal or metalloid to those atoms.", "The remaining notes are on the crystal's structure and ground state.", "In our tests on ten oxides and oxychlorides of divalent Cu, the gap in r²SCAN with a U missed measured ones by 0.4 eV on average, and was from 1.0 too narrow to 0.4 too wide.", "r²SCAN+U can choose the wrong magnetic order, or give one to a crystal that really has none."], "caution": "The crystal's structure or ground state is in some doubt; see the notes after the results.", "values": {"mean_charges_e": {"Cu": 1.29, "Cd": 1.44, "P": 3.86, "O": -1.49}, "mean_basin_volumes_Å3": {"Cu": 11.4, "Cd": 15.3, "P": 2.8, "O": 14.5}}, "structure": {"cell": {"a": 4.787, "b": 5.613, "c": 6.75, "alpha": 74.46, "beta": 86.45, "gamma": 70.13}, "sites": [["Cu", "1a", 0, 0, 0], ["Cd", "2i", 0.2958, 0.2812, 0.3103], ["P", "2i", 0.3726, 0.3175, 0.7873], ["O", "2i", 0.2043, 0.6033, 0.6769], ["O", "2i", 0.2304, 0.2242, 0.9934], ["O", "2i", 0.309, 0.694, 0.1632], ["O", "2i", 0.3788, 0.1332, 0.6526]], "relaxed_in": "r²SCAN+U (U = 3 eV on Cu)", "starting_structure": "a measured one from the Crystallography Open Database"}, "ground_state": {"method": "r²SCAN+U", "program": "our DFT code", "energy_above_hull_meV_per_atom": 0, "magnetic_order": "antiferromagnetic", "kind_of_order_is_decided_in_this_method": false}, "notes_on_the_results": {"notes": ["The remaining notes are on the crystal's structure and ground state.", "The magnetic order is undecided, since the lowest states are too close to rank with confidence.", "The gap depends on the order: in r²SCAN+U and on the same k-points, another state, with a net moment of 1.0 μB per formula unit, has a gap that is 0.09 eV narrower."]}, "run_times": {"this_property": ["Our DFT code, r²SCAN+U single point with Bader charges (26 atoms, 120 k-points, spin-polarised): 72 s on 16 vCPUs (AMD EPYC)."]}}